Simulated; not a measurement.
{"formula": "Ag3InTiTe4", "space_group": "P-43m", "property": "effective masses", "method": {"name": "r²SCAN+rVV10 without spin–orbit coupling or phonons, as the bare bands' conductivity masses, averaged over each edge's carriers at 300 K", "program": "The DFT code and BoltzTraP2 26.3.1", "known_error": "In our tests against HSE06 with spin–orbit coupling, r²SCAN's mean masses were 8% off for the electrons of 12 semiconductors and 13% off for the holes of nine, which were mostly too light."}, "notes": ["The distance to the next band is the least at one k-point, among the states within 0.1 eV of the edge.", "Spin–orbit coupling on its heavy atoms can change the masses markedly.", "Spin–orbit coupling splits a degenerate valence top, and in our tests on nine cubic crystals made the holes' density-of-states mass 1.8 times lighter.", "Coordinates of k are in the reciprocal axes of the conventional cell.", "The remaining notes are on the crystal's structure and ground state.", "r²SCAN+rVV10 puts Cu's and Ag's filled d levels too high, so such a compound's gap is typically 0.6 to 1.1 eV too narrow, and can close.", "With spin–orbit coupling a gap in r²SCAN+rVV10 is usually too narrow, so it needn't be nearer the real one than the gap without."], "caution": "Some of these results are doubtful; see the notes after them.", "values": {"electron_mass_mₑ": 1.9, "electron_density_of_states_mass_mₑ": 6.1, "effective_density_of_conduction_states_at_300_K_per_cm3": 3.8e+20, "conduction_bottom_at": "X", "distance_to_the_next_conduction_band_eV": 0.16, "hole_mass_mₑ": 1.0, "hole_density_of_states_mass_mₑ": 2.5, "effective_density_of_valence_states_at_300_K_per_cm3": 1e+20, "valence_top_at": "R", "distance_to_the_next_valence_band_eV": 0.0}, "structure": {"cell": {"a": 6.628}, "sites": [["Ag", "3c", 0, 0.5, 0.5], ["In", "1a", 0, 0, 0], ["Ti", "1b", 0.5, 0.5, 0.5], ["Te", "4e", 0.2698, 0.2698, 0.2698]], "relaxed_in": "r²SCAN+rVV10", "starting_structure": "a calculated one from the Open Quantum Materials Database"}, "ground_state": {"method": "r²SCAN+rVV10", "program": "dft", "energy_above_hull_meV_per_atom": 150, "magnetic_order": "none"}, "notes_on_the_results": {"notes": ["Three bands meet at the valence top, to within 5 meV.", "HSE06 puts the conduction bottom near k = (0.5, 0.13, 0), so the electrons' masses may differ from these."]}, "run_times": {"this_property": ["r²SCAN+rVV10 single point with band energies, 2 runs (9 atoms, 32 k-points): 9 s (bands at 1 k-point) and 14 s (bands at 19 k-points) on 4 vCPUs (AMD EPYC).", "r²SCAN+rVV10 single point with band energies, 5 runs (9 atoms, 32 k-points): from 9 s (bands at 66 k-points) to 43 s (bands at 320 k-points) on 16 vCPUs (AMD EPYC), summing to 1.8 min.", "BoltzTraP2, band interpolation and Boltzmann transport (9 atoms, 8 bands, 393 irreducible k-points): 13 s on 4 vCPUs (AMD EPYC).", "Together these used 32 vCPU-minutes."]}}